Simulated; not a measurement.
{"formula": "HfB2O5", "space_group": "P2_1/c", "property": "dielectric response", "method": {"name": "r²SCAN perturbation theory, at 0 K", "program": "dft", "known_error": "In our tests against measurements, in r²SCAN, electronic permittivities under 5, in transition metals' compounds, were typically 10% off (4 crystals), and static ones under 20 were 4% off (85, mostly measured at room temperature)."}, "notes": ["The indices and the reflectance, at normal incidence, hold well below the gap and above the vibrations, and the polarisability is by Clausius and Mossotti's relation. A single permittivity is a mean over directions, and the single index and the reflectance follow from the mean electronic permittivity. The principal indices are listed lowest first, and the birefringence is their spread.", "Tensors have x along a and y in the plane of a and b, and a Born tensor is that of the atom at its site's listed position, with a row for each direction of the field. An element's sites are numbered in the structure's order.", "The listed frequencies are harmonic, at Γ and transverse, with each degenerate set given once. Stability away from Γ wasn't calculated.", "The values leave out spin–orbit coupling.", "The remaining notes are on the crystal's structure and ground state.", "The gap in r²SCAN is typically 20 to 30% too narrow, by our tests."], "structure": {"cell": {"a": 4.384, "b": 6.906, "c": 8.97, "beta": 90.72}, "sites": [["Hf", "4e", 0.0012, 0.1123, 0.1707], ["B", "4e", 0.4643, 0.0869, 0.6664], ["B", "4e", 0.4727, 0.7293, 0.5764], ["O", "4e", 0.2132, 0.5903, 0.8206], ["O", "4e", 0.2315, 0.5971, 0.532], ["O", "4e", 0.3051, 0.1551, 0.8082], ["O", "4e", 0.3294, 0.6047, 0.1503], ["O", "4e", 0.3471, 0.2217, 0.5547]], "relaxed_in": "r²SCAN", "starting_structure": "a calculated one from the Materials Project"}, "values": {"static_permittivity": 10.9, "electronic_permittivity": 3.78, "ionic_permittivity": 7.15, "refractive_index": 1.94, "principal_refractive_indices": [1.931, 1.946, 1.958], "birefringence": 0.027, "reflectance_below_the_gap": 0.103, "electronic_polarisability_Å3_per_formula_unit": 7.8, "static_permittivity_tensor": [[11.4, 0, -0.5], [0, 11.0, 0], [-0.5, 0, 10.4]], "electronic_permittivity_tensor": [[3.79, 0, -0.05], [0, 3.79, 0], [-0.05, 0, 3.77]], "born_charges_e": [{"site": "Hf", "mean": 4.86, "tensor": [[4.84, 0.07, -0.22], [-0.1, 4.89, -0.11], [-0.3, 0.3, 4.84]]}, {"site": "B1", "mean": 2.49, "tensor": [[2.76, 0.07, -0.03], [0.1, 2.56, -0.19], [0.21, -0.21, 2.15]]}, {"site": "B2", "mean": 2.77, "tensor": [[2.85, 0.17, 0.11], [0.03, 2.49, 0.34], [0, 0.38, 2.96]]}, {"site": "O1", "mean": -2.07, "tensor": [[-2.53, 0.04, -0.39], [0.05, -2.26, -0.52], [-0.3, -0.58, -1.43]]}, {"site": "O2", "mean": -2.1, "tensor": [[-2.12, -0.69, -0.41], [-0.68, -1.74, 0.06], [-0.41, 0.26, -2.44]]}, {"site": "O3", "mean": -1.97, "tensor": [[-2.04, -0.2, -0.21], [-0.16, -1.84, -0.07], [-0.17, 0.09, -2.03]]}, {"site": "O4", "mean": -1.99, "tensor": [[-1.81, 0.06, 0.58], [0, -2.39, 0.44], [0.55, 0.45, -1.75]]}, {"site": "O5", "mean": -1.99, "tensor": [[-1.96, 0.39, 0.57], [0.41, -1.71, 0.3], [0.42, 0.38, -2.29]]}], "infrared_active_frequencies_cm-1": [118, 149, 160, 238, 241, 260, 275, 293, 306, 330, 344, 371, 396, 404, 426, 463, 465, 499, 546, 558, 580, 613, 626, 654, 661, 673, 680, 701, 754, 802, 806, 827, 829, 877, 881, 920, 944, 960, 993, 1038, 1084, 1099, 1121, 1129, 1152], "permittivity_that_each_adds": [0.08, 0.08, 0.31, 0.94, 1.36, 1.27, 0.0, 0.01, 0.63, 0.06, 0.03, 0.01, 0.03, 0.01, 0.06, 0.03, 0.02, 0.01, 0.01, 0.08, 0.01, 0.11, 0.13, 0.11, 0.02, 0.0, 0.01, 0.01, 0.0, 0.08, 0.4, 0.06, 0.25, 0.01, 0.01, 0.0, 0.1, 0.17, 0.08, 0.09, 0.01, 0.07, 0.24, 0.14, 0.0], "other_optical_frequencies_cm-1": [114, 121, 124, 174, 179, 191, 228, 233, 287, 303, 304, 310, 326, 351, 391, 426, 430, 449, 461, 480, 485, 518, 529, 535, 580, 592, 646, 661, 705, 711, 728, 742, 776, 800, 827, 842, 922, 937, 957, 961, 1002, 1033, 1040, 1049, 1060, 1098, 1116, 1121], "highest_polar_longitudinal_frequency_cm-1": 1314}, "ground_state": {"method": "r²SCAN", "program": "dft", "energy_above_hull_meV_per_atom": 0, "magnetic_order": "none"}, "notes_on_the_results": {"notes": ["Of the 7.15 that the ions add to the mean permittivity, 1.36 comes from the vibration at 241 cm⁻¹ (kinetic energy 49% O, 38% Hf and 13% B), 1.27 from that at 260 cm⁻¹ (48% O, 38% Hf and 14% B) and 0.94 from that at 238 cm⁻¹ (62% O and 31% Hf). The lowest vibration that adds 0.1 or more is at 160 cm⁻¹ (74% Hf and 20% O), and adds 0.31. The polar vibrations' mean frequency, weighted by what each adds and taken over inverse squares, is 286 cm⁻¹. That leaves out those under 149 cm⁻¹, which together add only 0.08.", "The lowest optical vibration's kinetic energy is 91% Hf, and the highest one's 57% B and 43% O.", "The structure's symmetry forbids piezoelectricity."]}, "run_times": {"this_property": ["r²SCAN DFPT Γ-point phonons, permittivity and Born charges with their ground state (32 atoms, 36 k-points, further k-points of its own for the field's response): 97 s on 16 vCPUs (AMD EPYC)."]}}